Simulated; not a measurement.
{"formula": "Sc6RhAl5", "space_group": "Cmmm", "property": "optical response and colour of a metal", "method": {"name": "r²SCAN", "program": "dft", "known_error": "In our tests on 21 metals, its reflectance near 633 nm missed the measured one by 4 percentage points in the median, but by 19 to 28 in copper, TiN and AuAl₂, and in an earlier test by 38 in VN."}, "notes": ["The spectrum is that of independent particles, without local fields or spin–orbit coupling. The free electrons' damping isn't calculated, but taken as 0.1 eV. The transitions between bands are smeared by 0.1 eV, and their lifetimes, which would smooth peaks and dips, are left out.", "A reflectance is a flat surface's at normal incidence, and the colour is that of its mirror reflection in daylight. They and ε are means over polarisations. The film is free-standing and has that mean ε, and the sunlight is AM1.5G. The sphere is far smaller than the wavelength, and a value for a range is a mean over photon energy.", "The lowest plasmon is taken as the first energy at which ε₁ rises through zero with an ε₂ under 2, or under 5 if that zero is sharp. The strongest peak of energy loss can lie far higher. Over 8 eV ε₁ often grazes zero, so the plasmon can be many eV wide, and another zero could have counted. Its energy hasn't been tested against measurement."], "structure": {"cell": {"a": 4.756, "b": 14.252, "c": 6.651}, "sites": [["Sc", "4k", 0, 0, 0.2452], ["Sc", "8n", 0, 0.3376, 0.2449], ["Rh", "2b", 0.5, 0, 0], ["Al", "2c", 0.5, 0, 0.5], ["Al", "4i", 0, 0.1676, 0], ["Al", "4j", 0, 0.1706, 0.5]], "relaxed_in": "r²SCAN", "starting_structure": "a calculated one from the Alexandria database"}, "values": {"unscreened_plasma_energy_of_free_electrons_eV": 2.23, "least_unscreened_plasma_energy_over_polarisations_eV": 2.02, "polarisation_of_plasmon_and_onset": "along a", "lowest_plasmon_eV": 14.5, "interband_onset_eV": null, "reflectance_percent": {"450 nm": 51, "550 nm": 55, "633 nm": 57, "650 nm": 57}, "permittivity_at_633_nm": {"ε1": -0.21, "ε2": 24}, "interband_ε2": {"0.5 eV": 40, "0.75 eV": 40, "1 eV": 36, "1.25 eV": 34, "1.5 eV": 32, "2 eV": 23, "3 eV": 14, "5 eV": 7.3}, "plasmonic_quality_−ε1/ε2_at_633_nm": 0.01, "colour_CIELAB": {"L*": 79, "a*": 0, "b*": 4, "C*": 4}, "sunlight_absorbed_by_an_opaque_piece_percent": 43, "daylight_through_a_10_nm_film_percent": 22, "width_of_hyperbolic_range_eV": 0.0, "absorption_of_a_small_sphere_in_water_um2_per_um3": {"400 to 700 nm": 15, "700 to 1350 nm": 4.0}, "mean_interband_ε2_from_800_to_2500_nm": 36}, "ground_state": {"method": "r²SCAN", "program": "dft", "energy_above_hull_meV_per_atom": 41, "magnetic_order": "none"}, "notes_on_the_results": {"notes": ["The free electrons' plasma energy is 2.23 eV (2.3 along a, 2.0 along b and 2.3 along c). The plasmon is given for light polarised along a, where the crystal conducts best. That polarisation's ε₁ first rises through zero at 0.29 eV, but with an ε₂ of 68 that is too damped to count as a plasmon. The lowest zero that is sharp, or has little loss, is the plasmon at 14.50 eV.", "For light polarised along a, the ε₂ of the transitions between bands is already over 1 at 0.3 eV, the lowest energy that is looked at, so no onset is given. A clear window, in which it stays under 1 just above the plasmon, is looked for only where the plasmon lies under 5 eV.", "At 633 nm, by axis, ε is 0.09 + 23i along a, −2.4 + 23i along b and 1.6 + 25i along c. Depending on the polarisation, it reflects 56% along a, 58% along b and 56% along c, a contrast of 2 points.", "The absorption of a small sphere of it in water has no strong, clear peak between 0.5 and 5 eV, but rises to 73 μm² per μm³ by 5 eV. The sphere's plasmon needs ε₁ near −3.5 and a small ε₂.", "From 1.62 eV to 2.03 eV, ε₁ is negative for one polarisation and positive for another, and that is the widest of several such stretches. But to count as hyperbolic it has to be larger in size than ε₂ in both, and no such range is 0.05 eV wide. Within that stretch it comes nearest at 1.92 eV, where ε is 0.17 + 23i along a, −2.3 + 24i along b and 2.0 + 25i along c."]}, "run_times": {"this_property": ["r²SCAN single point with independent-particle optics (12 atoms, 270 k-points, 135-point k-mesh for the optics, 151 bands, k·p interpolation between the k-points): 98 s on 4 vCPUs (AMD EPYC)."]}}